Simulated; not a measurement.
{"formula": "Cd4Te3Se", "space_group": "R3m", "property": "point defect", "of": {"defect": "Mn on Cd's site", "site": ["Cd", "3a", 0, 0, 0.7424]}, "method": {"name": "r²SCAN+rVV10 supercell at one k-point, searched from several starting structures in PBEsol, corrected for its size, and set against HSE06's band edges", "program": "VASP 6.6.1, with our DFT code for the band edges and the permittivity, and pydefect 0.10.1 for the correction", "known_error": "Twenty-nine levels of Ti to Cu, nearly all in tetrahedral semiconductors, were 0.2 eV from measured ones on average, but both in gaps of over 3.5 eV were 0.8 too high; formation energies were 0.5 eV off for Schottky and Frenkel pairs, nearly all in halides, and a like calculation of neutral oxygen vacancies was 0.8 eV off."}, "notes": ["Charges from +3 to −1 were calculated, in a supercell of 56 atoms whose images lie 12.0 Å apart. There, at one mean-value k-point, away from Γ, VASP relaxed 29 defect structures with PBEsol, and then, with r²SCAN+rVV10, the best at each charge that the defect held. A relaxation stops, often at its first step in the second functional, once it is predicted to gain under 4 meV more in the first or 8 meV in the second, and that gain is counted. One that runs out of steps may have up to 50 meV left. The size correction (after Kumagai and Oba) uses a static permittivity of 10.5 to 10.6 by axis. Of three sites it is on the one that is lowest at a charge of +3, by 0.23 and 0.44 eV in PBEsol. Its other charges were started only there, and on another site its levels may differ. Of the four sites that Cd has, only three were calculated.", "Where Mn has a partly filled d or f shell, its levels are less sure, since r²SCAN misplaces such a shell.", "The remaining notes are on the crystal's structure and ground state.", "Without spin–orbit coupling, a narrow gap in r²SCAN+rVV10 of a compound of Sb, Te, Hg or Tl can be too wide as well as too narrow.", "With spin–orbit coupling a gap in r²SCAN+rVV10 is usually too narrow, so it needn't be nearer the real one than the gap without."], "caution": "Some of these results are doubtful; see the notes after them.", "values": {"host_band_gap_eV": 1.19, "stable_charges": [0], "transition_levels": [], "formation_energy_with_fermi_level_at_valence_band_top_eV": {"0": 0.27}, "formation_energy_with_fermi_level_in_mid_gap_eV": 0.27, "growth_for_these_energies": {"favours_the_defect": "most", "chemical_potentials_from_elements_at_0_K_eV": {"Mn": -0.41, "Cd": 0.0}, "in_equilibrium_with": ["the phases into which the crystal would decompose, in its place", "solid CdTe from the Materials Project", "solid MnSe from the Materials Project"]}, "unpaired_electrons": {"0": 5}}, "structure": {"cell": {"a": 4.536, "c": 44.43}, "sites": [["Cd", "3a", 0, 0, 0], ["Cd", "3a", 0, 0, 0.2473], ["Cd", "3a", 0, 0, 0.4948], ["Cd", "3a", 0, 0, 0.7424], ["Te", "3a", 0, 0, 0.184], ["Te", "3a", 0, 0, 0.4315], ["Te", "3a", 0, 0, 0.9364], ["Se", "3a", 0, 0, 0.6829]], "relaxed_in": "r²SCAN+rVV10", "starting_structure": "a calculated one from the Alexandria database"}, "ground_state": {"method": "r²SCAN+rVV10", "program": "our DFT code", "energy_above_hull_meV_per_atom": 14, "magnetic_order": "none"}, "notes_on_the_results": {"notes": ["Aligned by the mean electrostatic potential, HSE06's valence-band top lies 0.22 eV below r²SCAN+rVV10's, and its conduction-band bottom 0.21 eV above r²SCAN+rVV10's, whose gap is 0.76 eV with the supercell's settings. These values leave out spin–orbit coupling, which narrows the ground state's gap by 0.26 eV. Unless it is said below, a deep level stays put while those edges move, so its depth changes by that edge's shift.", "The defect is neutral at every Fermi level, with no level in the gap.", "At a charge of 0, with five unpaired electrons and 97% of the atoms' spin on one Mn, it has 1 Se at 2.51 Å and 3 Te at 2.72 Å, where Cd had 1 Se at 2.64 Å and 3 Te at 2.80 Å.", "These energies put the crystal 14 meV per atom above its competing phases of other formulas, which is within the functional's error, so it is taken as level with them, which narrows the chemical potentials' range or fixes them.", "With the Fermi level at the valence-band top, the formation energy is 2.46 eV at a charge of +2 and 5.25 eV at −1. By these runs those charges are never stable, and in a larger cell the defect may not keep them.", "Elemental Mn is taken as antiferromagnetic, body-centred cubic δ-Mn. That came out below α-Mn, the real form at room temperature, in the collinear magnetic orders that we calculated.", "Places off the site weren't searched at a charge of +3, and so small an ion may lie lower at one. Only the nearest neighbours are listed, so longer bonds may be left out.", "The remaining notes are on the crystal's structure and ground state.", "Another structure of this formula, one from the Materials Project in space group Pmm2, lies 6 meV per atom below the crystal."]}, "run_times": {"this_property": ["Our DFT code, r²SCAN single point, 2 runs (8 atoms): 11 s (49 k-points) and 16 s (128 k-points) on 4 vCPUs (AMD EPYC).", "Our DFT code, r²SCAN single point with band energies, 3 runs (8 atoms, 100 k-points): from 12 s (bands at 3 k-points) to 24 s (bands at 59 k-points) on 4 vCPUs, summing to 59 s.", "Our DFT code, HSE06 single point (8 atoms, 100 k-points): 95 s on 16 vCPUs (AMD EPYC).", "Our DFT code, r²SCAN DFPT Γ-point phonons, permittivity and Born charges with their ground state (8 atoms, 100 k-points, 675-point k-mesh for the density and further k-points of its own for the field's response): 1.9 min on 16 vCPUs (AMD EPYC).", "pydefect, finite-size charge corrections, 28 runs: 2 to 3 s each on 4 vCPUs, summing to 74 s.", "Its runs, timed or not, include those on the perfect crystal, and any on an element, but not those behind its hull of competing phases."]}}